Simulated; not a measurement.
{"property": "local vibrational modes of a defect", "host": "bulk 2H-MoS₂", "formula": "MoS2", "defect": "Cl on a site of S paired with N on a site of S", "symbol": "Cl_S–N_S", "charge": "-1", "space_group_of_the_host": "P6_3/mmc", "series": ["Local modes of N on a site of S paired with another defect, in bulk 2H-MoS₂", "Local modes of Cl_S–N_S in bulk 2H-MoS₂, by charge", "Local modes of Cl_S–N_S(-1) across hosts"], "method": "Every value is calculated by DFT, and not measured, in the plane-wave PAW program VASP 6.6.1, and is in the meta-GGA r²SCAN unless it's under another method's name. The cell has 72 sites, on the measured lattice (Physical Review B 65, 0921051, 2002), with one mean-value k-point, a cutoff of 500 eV and the PAW files Cl_GW, Mo_sv_GW, N_GW_new and S_GW. Its charge has a uniform background, and its forces no correction for that. Each run began with a rough one in PBEsol, from neutral atoms, whose mismatch in charge can set off a BRMIX warning there. The form and spin that it starts from were the lowest at this charge in HSE06, in a search of many sites, shapes and spins in our DFT code, on an earlier build, in which this charge is stable for some Fermi levels. That leaves out states whose carrier spreads into the host's bands. Such a search misses a lower form in about 4% of cases. r²SCAN relaxed that start, and moved the light atom (N#1) by ±0.02 Å along three axes. The other force constants began as the perfect supercell's in r²SCAN, with guessed springs for new bonds. Those that a local mode needs were then calculated, by further moves along it, until at least 95% of it lay along calculated moves. That analysis is by our own code. To compare methods, the screened hybrid HSE06 and the GGAs PBEsol and RPBE were each set to relax the defect in that cell, and to move it there along the highest of those modes, up to three (only the highest of a degenerate set), allowing for a small change in their shape. All keep that one lattice. Each method's own would change its values. There is no dispersion term, spin–orbit coupling, temperature or zero-point expansion of the lattice.", "lab_check": "For modes of heavier atoms, r²SCAN passed a check against 45 measured lines in semiconductors, with none in an oxide. It found no mode for one. Its harmonic values of the rest were 2.0% off on average and 9% at worst, and its changes between defects in one host were 8% off, with the right sign in 269 of the 270 that were over 3%. HSE06 was about 2% off, and PBEsol and RPBE 3 to 4% too low. Over both H and heavier atoms, 45 isotope shifts were 4.6% off. Most of the measured lines were read in abstracts, reviews and tables, and no mode in a gap of the host's bands was among them.", "known_error": "In 95 defects in oxides, nitrides and other crystals with wide gaps, a cell of about twice this size changed local modes by 0.5% on average and 2.6% at most, but for one that relaxed otherwise. A 2×2×2 k-mesh changed those of about 120 defects by 0.2% on average and 3% at most. Harder PAW files at 950 eV changed 115 defects' modes by 0.5% on average and 7% at most. Moving every atom changed three defects' by at most 0.2%. A mode near a band's edge can count as local in one cell and not in another, and one can be missed if it's weakly localised, above all in a gap, or if it lies mostly on a displaced neighbour. Under 1,000 cm⁻¹ HSE06's values, which come from its forces, are now and then rough. ", "definitions": "A local mode here lies outside the perfect crystal's phonon bands (over 1% above their top, or in a gap and 2.5% clear of them), and has at least 30% of its kinetic energy on the light atoms and their neighbours. The defect's other atoms may have modes of their own, which are given apart, and only where they were calculated and lie over 2% above the bands. The point group is that of the atoms within about 3 Å of the defect, to 0.05 Å. Modes that it makes degenerate are given as one, at their mean, since the cell's shape and its k-points can split them, and can lower the point group too. Wavenumbers are harmonic unless they're called anharmonic, and are for each element's commonest isotope. Whether a mode shows in infrared absorption or Raman scattering isn't calculated. A light atom's force constants and own wavenumbers are with every other atom held, along its three principal axes, and aren't lines of a spectrum. Its quartiles are those of the wavenumbers among which its kinetic energy along that axis is shared once all atoms move. Inside the host's bands these are rough, since they rest mostly on the perfect crystal's force constants, and are no sharp lines. A small v is a vacancy.", "notes": ["In the search this charge was stable over less than 0.15 eV of Fermi levels in HSE06 and not stable in r²SCAN, so it may not occur in equilibrium.", "In its shape's description a list of an atom's neighbours stops at twelve, so more can lie within its range of lengths."], "structure_in_r²SCAN": {"shape": "One N lies 0.65 Å from a 3-fold site of S, with 3 Mo at 1.96 to 2.00 Å. One Cl lies 0.39 Å from a 3-fold site of S, with 3 Mo at 2.54 to 2.77 Å, 1 N at 2.83 Å and 8 S at 3.12 to 3.27 Å. Those two atoms are 2.83 Å apart.", "point_group": "Cs", "atoms_Å": {"N#1": "0.000 0.000 0.000", "Mo#2": "1.545 0.883 0.816", "Mo#3": "-1.544 0.859 0.936", "Mo#4": "-0.021 -1.763 0.942", "Cl#5": "-0.104 -0.062 2.825"}, "largest_force_left_eV/Å": 0.007}, "electrons_in_r²SCAN": {"net_spin_μB": 1, "moments_in_the_atoms'_spheres_μB": {"Mo#2": 0.44, "Mo#3": 0.14, "Mo#4": 0.12, "Cl#5": 0.06}, "least_gap_within_one_spin_at_the_k_point_eV": 0.33, "energies_of_other_net_spins_above_it_unrelaxed_eV": {"3 μB": 1.09}}, "top_of_the_host's_phonon_bands_in_r²SCAN": "476 cm⁻¹, from the force constants of a perfect cell of 120 sites. Those lack the long-range field of the longest longitudinal optical waves, which may lie higher, or in a gap. Without that field a gap among the optical bands can also close, and a mode in it then isn't listed.", "local_modes": [{"r²SCAN_wavenumber_cm⁻¹": 601, "degeneracy": 1, "lies": "26% above the host's phonon bands", "shares_of_its_kinetic_energy": {"N#1": 0.93, "Mo#2": 0.04}, "moves_for_a_longest_of_1": {"N#1": "-0.91 -0.40 -0.09", "Mo#2": "0.06 0.03 0.02"}, "changes_of_bonds_with_those_moves": {"N#1–Mo#2": 1.01, "N#1–Mo#3": -0.51, "N#1–Mo#4": -0.33}, "direction_of_N#1's_move": "85° from the c axis", "isotopes_in_r²SCAN": [{"change": "¹⁵N in place of ¹⁴N at N#1", "wavenumber_cm⁻¹": 582, "shift_cm⁻¹": -18.9}], "by_method_cm⁻¹": {"r²SCAN": 601, "HSE06": 600, "PBEsol": 596, "RPBE": 583}, "methods'_range_as_%_of_their_mean": 2.9}, {"r²SCAN_wavenumber_cm⁻¹": 580, "degeneracy": 1, "lies": "22% above the host's phonon bands", "shares_of_its_kinetic_energy": {"N#1": 0.92, "Mo#4": 0.03, "Mo#3": 0.02}, "moves_for_a_longest_of_1": {"N#1": "-0.40 0.92 -0.04", "Mo#3": "0.04 -0.05 0.00", "Mo#4": "0.02 -0.06 0.01"}, "changes_of_bonds_with_those_moves": {"N#1–Mo#3": -0.73, "N#1–Mo#4": 0.88}, "direction_of_N#1's_move": "88° from the c axis", "isotopes_in_r²SCAN": [{"change": "¹⁵N in place of ¹⁴N at N#1", "wavenumber_cm⁻¹": 562, "shift_cm⁻¹": -18.0}], "by_method_cm⁻¹": {"r²SCAN": 580, "HSE06": 578, "PBEsol": 579, "RPBE": 567}, "methods'_range_as_%_of_their_mean": 2.3}, {"r²SCAN_wavenumber_cm⁻¹": 550, "degeneracy": 1, "lies": "16% above the host's phonon bands", "shares_of_its_kinetic_energy": {"N#1": 0.85, "Mo#3": 0.04, "Mo#4": 0.04, "Mo#2": 0.03, "Cl#5": 0.03}, "moves_for_a_longest_of_1": {"N#1": "0.11 0.00 -0.99", "Mo#2": "0.05 0.03 0.05", "Mo#3": "-0.06 0.03 0.05", "Mo#4": "-0.01 -0.06 0.05", "Cl#5": "0.01 0.00 0.12"}, "changes_of_bonds_with_those_moves": {"N#1–Mo#2": 0.4, "N#1–Mo#3": 0.63, "N#1–Mo#4": 0.55}, "direction_of_N#1's_move": "6° from the c axis", "isotopes_in_r²SCAN": [{"change": "¹⁵N in place of ¹⁴N at N#1", "wavenumber_cm⁻¹": 534, "shift_cm⁻¹": -15.7}], "by_method_cm⁻¹": {"r²SCAN": 550, "HSE06": 552, "PBEsol": 549, "RPBE": 536}, "methods'_range_as_%_of_their_mean": 3.0}, {"r²SCAN_wavenumber_cm⁻¹": 250, "degeneracy": 1, "lies": "in the gap between the host's phonon bands, from 241 to 287 cm⁻¹", "motion": "It's mostly a motion of other atoms, with under a tenth of its kinetic energy on N#1.", "shares_of_its_kinetic_energy": {"Mo#4": 0.23, "Mo#3": 0.16, "Mo#2": 0.14, "Cl#5": 0.07, "N#1": 0.05}, "moves_for_a_longest_of_1": {"N#1": "0.07 -0.04 1.00", "Mo#2": "0.57 0.31 -0.05", "Mo#3": "-0.60 0.31 -0.08", "Mo#4": "-0.02 -0.80 -0.12", "Cl#5": "0.20 0.33 0.65"}, "changes_of_bonds_with_those_moves": {"N#1–Mo#2": 0.11, "N#1–Mo#3": 0.16, "N#1–Mo#4": 0.15}, "isotopes_in_r²SCAN": [{"change": "¹⁵N in place of ¹⁴N at N#1", "wavenumber_cm⁻¹": 249, "shift_cm⁻¹": -0.4}]}], "light_atoms_in_r²SCAN": [{"atom": "N#1", "neighbours_Å": {"Mo#2": 1.958, "Mo#3": 1.999, "Mo#4": 2.0}, "principal_axes": [{"axis": "-0.91 -0.42 -0.05", "force_constant_eV/Å²": 17.5, "own_wavenumber_cm⁻¹": 583, "quartiles_cm⁻¹": [600, 600, 600]}, {"axis": "-0.42 0.91 -0.04", "force_constant_eV/Å²": 16.2, "own_wavenumber_cm⁻¹": 561, "quartiles_cm⁻¹": [580, 580, 580]}, {"axis": "-0.06 0.01 1.00", "force_constant_eV/Å²": 13.8, "own_wavenumber_cm⁻¹": 517, "quartiles_cm⁻¹": [550, 550, 550]}]}], "bonds_by_method_Å": {"mean from N#1 to Mo#2, Mo#3 and Mo#4": {"r²SCAN": 1.985, "HSE06": 1.979, "PBEsol": 1.983, "RPBE": 1.997}}, "host_crystal": {"primitive_cell_Å": ["3.1690 0.0000 0.0000", "-1.5845 2.7444 0.0000", "0.0000 0.0000 12.3240"], "supercell_matrices": {"72 sites": [[2, 4, 0], [2, -2, 0], [-1, 0, -1]]}}, "run_times": ["r²SCAN relaxation, force constants and local modes, in VASP, in the small cell (72 atoms): 12,054 s on 16 vCPUs (AMD EPYC).", "HSE06 relaxation and displacements, in VASP, in the small cell (72 atoms): 21,577 s on 32 vCPUs (Intel Xeon).", "PBEsol relaxation and displacements, in VASP, in the small cell (72 atoms): 2,372 s on 16 vCPUs (AMD EPYC).", "RPBE relaxation and displacements, in VASP, in the small cell (72 atoms): 1,894 s on 16 vCPUs (Intel Xeon).", "r²SCAN single point at another spin, in VASP, in the small cell (72 atoms): 198 s on 16 vCPUs (AMD EPYC)."]}